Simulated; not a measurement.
{"formula": "WMoO4", "space_group": "Cmmm", "property": "dielectric response", "method": {"name": "PBEsol+U (U = 4.38 eV on Mo and 6.2 eV on W) perturbation theory, at 0 K, in its magnetic order", "program": "dft", "known_error": "In our tests of PBEsol on magnetic insulators, nearly all with a U, the electronic permittivity was typically 17% above the measured one (17 crystals, whose mean errors ran from 5 to 40%), and the static one typically 15% off, mostly too high, and at worst by about 43% (19, many measured at room temperature), but no tested crystal had a moment on a 4d or 5d metal."}, "notes": ["The indices and the reflectance, at normal incidence, hold well below the gap and above the vibrations, and the polarisability is by Clausius and Mossotti's relation. A single permittivity is a mean over directions, and the single index and the reflectance follow from the mean electronic permittivity. The principal indices are listed lowest first, and the birefringence is their spread.", "Tensors have x along a and y in the plane of a and b, and a Born tensor is that of the atom at its site's listed position, with a row for each direction of the field. An element's sites are numbered in the structure's order.", "The listed frequencies are harmonic, at Γ and transverse, with each degenerate set given once. Stability away from Γ wasn't calculated.", "The values leave out spin–orbit coupling.", "The remaining notes are on the crystal's structure and ground state.", "The gap in r²SCAN+U may be too narrow, but a U on Mo or W can also open a gap in a crystal that is really a metal.", "The magnetic orders were compared without spin–orbit coupling, which is strong on W, and can change which is lowest.", "r²SCAN+U can choose the wrong magnetic order, or give one to a crystal that really has none."], "caution": "Some of these results are doubtful; see the notes after them.", "structure": {"cell": {"a": 6.56, "b": 6.687, "c": 3.222}, "sites": [["W", "2a", 0, 0, 0], ["Mo", "2c", 0.5, 0, 0.5], ["O", "4g", 0.2915, 0, 0], ["O", "4j", 0, 0.1844, 0.5]], "relaxed_in": "r²SCAN+U (U = 3 eV on W and 2.7 eV on Mo)", "starting_structure": "a calculated one from the Alexandria database"}, "values": {"static_permittivity": 22.7, "electronic_permittivity": 7.59, "ionic_permittivity": 15.2, "refractive_index": 2.76, "principal_refractive_indices": [2.395, 2.653, 3.163], "birefringence": 0.768, "reflectance_below_the_gap": 0.219, "electronic_polarisability_Å3_per_formula_unit": 11.5, "static_permittivity_tensor": [[24.2, 0, 0], [0, 9.46, 0], [0, 0, 34.6]], "electronic_permittivity_tensor": [[10.0, 0, 0], [0, 5.74, 0], [0, 0, 7.04]], "born_charges_e": [{"site": "W", "mean": 6.81, "tensor": [[8.79, 0, 0], [0, 3.71, 0], [0, 0, 7.91]]}, {"site": "Mo", "mean": 3.46, "tensor": [[3.26, 0, 0], [0, 3.77, 0], [0, 0, 3.35]]}, {"site": "O1", "mean": -2.67, "tensor": [[-4.92, 0, 0], [0, -0.77, 0], [0, 0, -2.33]]}, {"site": "O2", "mean": -2.46, "tensor": [[-1.11, 0, 0], [0, -2.97, 0], [0, 0, -3.3]]}], "infrared_active_frequencies_cm-1": [105, 253, 281, 301, 341, 403, 522, 549, 564], "permittivity_that_each_adds": [6.37, 0.02, 0.06, 2.59, 0.32, 2.31, 0.51, 2.07, 0.91], "other_optical_frequencies_cm-1": [152, 375, 483, 539, 664, 729], "highest_polar_longitudinal_frequency_cm-1": 725}, "ground_state": {"method": "r²SCAN+U", "program": "dft", "energy_above_hull_meV_per_atom": 0, "magnetic_order": "ferromagnetic"}, "notes_on_the_results": {"notes": ["Perturbation theory here doesn't take r²SCAN+U with spin, so the crystal was relaxed again in PBEsol+U, with a U of 4.38 eV on Mo and 6.2 eV on W. These results are for that crystal, and the structure that is given is the one from which it began. The new cell is 0.5% smaller, and its gap on the k-mesh is 0.45 eV.", "Of the 15.2 that the ions add to the mean permittivity, 6.37 comes from the vibration at 105 cm⁻¹ (kinetic energy 42% W, 41% Mo and 17% O), 2.59 from that at 301 cm⁻¹ (78% O and 22% W) and 2.31 from that at 403 cm⁻¹ (68% O and 32% Mo). The polar vibrations' mean frequency, weighted by what each adds and taken over inverse squares, is 154 cm⁻¹.", "The lowest optical vibration's kinetic energy is 42% W, 41% Mo and 17% O, and the highest one's 100% O.", "With so narrow a gap the electronic permittivity can be far off.", "The structure's symmetry forbids piezoelectricity.", "The remaining notes are on the crystal's structure and ground state.", "A U works against bonds between atoms of Mo or W, and favours moments in their place: in our tests with r²SCAN, it removed the pairs of MoO₂'s measured structure, and took the real La₂Mo₂O₇ from 9 to 67 meV per atom above the hull. Here such atoms have moments and lie near enough to bond, so those moments, the structure and any gap may be false, and the crystal may seem more stable than it is."]}, "run_times": {"this_property": ["PBEsol+U single point, 9 runs (6 atoms, spin-polarised): from 2 s (64 k-points, light settings) to 20 s (512 k-points) on 4 vCPUs, summing to 58 s.", "PBEsol+U search for the lowest filling of the orbitals, 2 runs (6 atoms, 45 k-points, spin-polarised, light settings): 4 to 21 s each on 4 vCPUs (AMD EPYC).", "PBEsol+U relaxation (6 atoms, 252 k-points, spin-polarised, 5 steps): 37 s on 4 vCPUs (AMD EPYC).", "PBEsol+U single point with band energies, 2 runs (6 atoms, 512 k-points, spin-polarised): 16 s (bands at 274 k-points) and 17 s (bands at 15 k-points) on 4 vCPUs (AMD EPYC).", "PBEsol+U DFPT Γ-point phonons, permittivity and Born charges with their ground state (6 atoms, 512 k-points, 1,440-point k-mesh for the field's response in a reduced basis, spin-polarised): 2.4 min on 16 vCPUs (AMD EPYC).", "Together these used 49 vCPU-minutes."]}}